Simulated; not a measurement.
{"formula": "LiCoO2", "space_group": "R-3m", "property": "the thermal expansion, the Grüneisen parameter, and the volume and bulk modulus when warm", "method": {"name": "quasi-harmonic phonons, starting from the crystal as relaxed in r²SCAN+U (U = 2.3 eV on Co)", "program": "The DFT code; the learned potential PET-OMAD; the learned potential PET-MAD; the learned potential PET-OMat", "settings": {"functional": "r2SCAN+U", "axes": false}, "run_in": "r²SCAN+U", "by_quantity": ["bulk modulus: r²SCAN+U, Reuss's bound at 300 K", "Grüneisen parameter: r²SCAN+U, quasi-harmonic to first order, at 300 K", "heat capacity: r²SCAN+U, quasi-harmonic to first order, at constant pressure, with the electrons' part, if any, at 300 K", "linear thermal expansion: r²SCAN+U, quasi-harmonic to first order, at 300 K; a mean over directions", "mean linear thermal expansion: r²SCAN+U, quasi-harmonic to first order; a mean over directions"], "in_general": "Phonons at a few wavevectors are calculated with the crystal pulled and pushed, after relaxing it in the chosen functional. Grüneisen's relation gives the expansion, at the volume of 0 K. Further anharmonicity and magnetic disorder are left out. For 50 simple crystals at 300 K, PBEsol and r²SCAN were typically 5–10% off measurement, and one time in ten a quarter off (Adachi, 2009; Corruccini and Gniewek, 1961; others). The DFT code gives the forces and stresses. Our own scripts take the compliance and the phonons by finite differences, and sum over the modes. Learned potentials, on structures that they relaxed, usually guide the choice of wavevectors and swelling.", "caveats": ["Learned potentials only chose its wavevectors and screened its stability.", "This first-order formula was chosen here over the full quasi-harmonic one because it matched measured expansions better, and this crystal may have been among those compared."]}, "caution": "Some of these results are doubtful; see the notes after them.", "values": {"mean_linear_thermal_expansion_at_300_K_by_r²SCAN+U_in_10⁻⁶/K": 11.2, "mean_linear_thermal_expansion_from_300_to_1000_K_by_r²SCAN+U_in_10⁻⁶/K": 13.8, "mean_Grüneisen_parameter_at_300_K_by_r²SCAN+U": 1.4, "thermal_pressure_coefficient_at_300_K_by_r²SCAN+U_in_MPa/K": 5.05, "Reuss_bulk_modulus_at_300_K_by_r²SCAN+U_in_GPa": "147.8 (and 157.8 at 0 K without vibrations)", "heat_capacity_at_constant_pressure_at_300_K_by_r²SCAN+U_in_J/(K·mol_of_atoms)": 17.8, "volume_at_300_K_with_vibrations_by_r²SCAN+U_in_Å³_per_atom": "8.1 (and 7.96 without them)", "mean_linear_thermal_expansion_at_300_K_in_the_full_quasi-harmonic_approximation_by_r²SCAN+U_in_10⁻⁶/K": 11.7, "share_of_the_positive_part_of_the_expansion_at_300_K_that_modes_with_a_negative_Grüneisen_parameter_cancel_by_r²SCAN+U_in_%": 0}, "structure": {"cell": {"a": 2.807, "c": 14.002}, "sites": [["Li", "3a", 0, 0, 0], ["Co", "3b", 0, 0, 0.5], ["O", "6c", 0, 0, 0.2398]], "relaxed_in": "r²SCAN+U (U = 2.3 eV on Co)", "starting_structure": "a measured one from the Crystallography Open Database"}, "notes_on_the_results": {"notes": ["Thermal expansion, quasi-harmonic to first order, in the DFT code with r²SCAN+U. The phonons are frozen waves at 2 special wavevectors, in supercells of up to 16 atoms, with the crystal pulled and pushed by up to 0.8%. The wavevectors were chosen by the learned potentials PET-OMAD and PET-MAD, which give 14.1 and 11.9 × 10⁻⁶/K for the mean coefficient, on structures that the potentials relaxed and DFT didn't. In our tests such a set typically missed a denser one's mean coefficient by 1%, and one time in ten by 4%.", "At 300 K the mean linear coefficient is 11.2 × 10⁻⁶/K. The mean coefficient is 2.7 at 100 K, 8.2 at 200 K, 12.7 at 400 K, 13.5 at 500 K, 14.2 at 700 K, 14.7 at 1000 K and 14.9 at 1300 K, and averages 13.8 from 300 to 1000 K. The modes and the stiffness are kept as at 0 K, so a real crystal's coefficient usually rises further when hot.", "At 300 K the coefficient is the mean Grüneisen parameter, 1.40, times the heat capacity, 3.62 J/(K cm³), over three times the bulk modulus, 150.5 GPa by Reuss's bound, all at the volume that zero-point motion gives at 0 K. The first two multiply to the thermal pressure coefficient, by which the pressure rises at fixed volume: 5.05 MPa/K. The full quasi-harmonic approximation, which lets the crystal soften as it swells and here, as a simplification, takes each frequency as a straight line in the strain, gives 11.7 × 10⁻⁶/K, and in insulators tends to overshoot.", "The lowest third of the modes, at 268 cm⁻¹ on average and with 42% of their kinetic energy on Co, have a Grüneisen parameter of 1.61, and add 5.3 × 10⁻⁶/K to the mean coefficient. For the middle third (443 cm⁻¹, 47% on O) those are 1.51 and 4.0, and for the highest (576 cm⁻¹, 85% on O) 0.91 and 1.9. In our test, a finer set of wavevectors typically moved such a parameter by under 0.1, but by up to 0.4, and a frequency by up to 6%. No mode at these wavevectors has a negative Grüneisen parameter.", "Zero-point motion changes the static crystal's volume by +1.28%, and warming to 300 K by a further +0.49%, which makes 8.10 Å³ per atom. That takes the bulk modulus from the static crystal's 157.8 GPa to 147.8. The heat capacity at 300 K is 17.6 J/(K·mol of atoms) at constant volume, and 17.8 at constant pressure.", "The calculated modes' frequencies follow, in cm⁻¹ at the volume of 0 K, with each one's Grüneisen parameter under an even pressure in brackets. At q = (0, 1/4, 1/2), which stands for 50.0% of the zone: 157 (1.61), 185 (1.00), 257 (3.06), 285 (0.81), 349 (1.97), 386 (2.55), 510 (1.14), 514 (1.07), 530 (1.08), 550 (0.82), 592 (0.77), 681 (0.82). At q = (1/4, 1/4, 0), which stands for 50.0% of the zone: 259 (1.44), 313 (1.13), 339 (1.93), 365 (2.34), 381 (1.42), 402 (1.08), 488 (0.97), 496 (1.20), 537 (0.91), 538 (1.08), 559 (0.94), 618 (0.80). Here q is in the reciprocal axes of the conventional cell.", "In DFT the crystal is stable at the wavevectors that were calculated, near the volume that zero-point motion gives it, and hasn't been tested elsewhere. It is stable throughout the zone in the learned potentials PET-OMAD, PET-MAD and PET-OMat, on structures that the potentials relaxed and DFT didn't. Left out are defects, melting and other changes of phase, and any anharmonicity beyond the modes' shift with strain."], "on_the_method": {"caveats": ["The wavevectors were chosen by the learned potentials PET-OMAD and PET-MAD, which give 14.1 and 11.9 × 10⁻⁶/K for the mean coefficient, on structures that the potentials relaxed and DFT didn't. In our tests such a set typically missed a denser one's mean coefficient by 1%, and one time in ten by 4%.", "For the middle third (443 cm⁻¹, 47% on O) those are 1.51 and 4.0, and for the highest (576 cm⁻¹, 85% on O) 0.91 and 1.9. In our test, a finer set of wavevectors typically moved such a parameter by under 0.1, but by up to 0.4, and a frequency by up to 6%."]}}, "run_times": {"this_calculation": ["The learned potential PET-OMAD, relaxation, and quasi-harmonic phonons in supercells (4-atom unit cell): 23 s on 4 vCPUs (AMD EPYC).", "The learned potential PET-MAD, relaxation, and quasi-harmonic phonons in supercells (4-atom unit cell): 34 s on 4 vCPUs (AMD EPYC).", "The learned potential PET-OMat, relaxation, and quasi-harmonic phonons in supercells (4-atom unit cell): 23 s on 4 vCPUs (AMD EPYC).", "r²SCAN+U single point, 26 runs: from 3 s (4 atoms, 864 k-points) to 2.0 min (16 atoms, 120 k-points) on 4 vCPUs (Intel Xeon), summing to 14 min.", "Together these used 62 vCPU-minutes."]}}